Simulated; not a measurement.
{"formula": "YInGe", "space_group": "Cmcm", "property": "optical response and colour of a metal", "method": {"name": "r²SCAN", "program": "dft", "known_error": "In our tests on 21 metals, its reflectance near 633 nm missed the measured one by 4 percentage points in the median, but by 19 to 28 in copper, TiN and AuAl₂, and in an earlier test by 38 in VN."}, "notes": ["The spectrum is that of independent particles, without local fields or spin–orbit coupling. The free electrons' damping isn't calculated, but taken as 0.1 eV. The transitions between bands are smeared by 0.1 eV, and their lifetimes, which would smooth peaks and dips, are left out.", "A reflectance is a flat surface's at normal incidence, and the colour is that of its mirror reflection in daylight. They and ε are means over polarisations. The film is free-standing and has that mean ε, and the sunlight is AM1.5G. The sphere is far smaller than the wavelength, and a value for a range is a mean over photon energy.", "The lowest plasmon is taken as the first energy at which ε₁ rises through zero with an ε₂ under 2, or under 5 if that zero is sharp. The strongest peak of energy loss can lie far higher. Over 8 eV ε₁ often grazes zero, so the plasmon can be many eV wide, and another zero could have counted. Its energy hasn't been tested against measurement."], "structure": {"cell": {"a": 4.347, "b": 10.574, "c": 6.001}, "sites": [["Y", "4c", 0, 0.3155, 0.25], ["In", "4a", 0, 0, 0], ["Ge", "4c", 0, 0.6229, 0.25]], "relaxed_in": "r²SCAN", "starting_structure": "a calculated one from the Alexandria database"}, "values": {"unscreened_plasma_energy_of_free_electrons_eV": 3.8, "least_unscreened_plasma_energy_over_polarisations_eV": 3.16, "polarisation_of_plasmon_and_onset": "along a", "lowest_plasmon_eV": 13.71, "interband_onset_eV": null, "reflectance_percent": {"450 nm": 58, "550 nm": 58, "633 nm": 60, "650 nm": 59}, "permittivity_at_633_nm": {"ε1": -0.72, "ε2": 29}, "interband_ε2": {"0.5 eV": 41, "0.75 eV": 40, "1 eV": 32, "1.25 eV": 30, "1.5 eV": 33, "2 eV": 27, "3 eV": 18, "5 eV": 7.0}, "plasmonic_quality_−ε1/ε2_at_633_nm": 0.03, "colour_CIELAB": {"L*": 81, "a*": 1, "b*": 0, "C*": 1}, "sunlight_absorbed_by_an_opaque_piece_percent": 41, "daylight_through_a_10_nm_film_percent": 18, "width_of_hyperbolic_range_eV": 0.0, "absorption_of_a_small_sphere_in_water_um2_per_um3": {"400 to 700 nm": 12, "700 to 1350 nm": 3.8}, "mean_interband_ε2_from_800_to_2500_nm": 35}, "ground_state": {"method": "r²SCAN", "program": "dft", "energy_above_hull_meV_per_atom": 62, "magnetic_order": "none"}, "notes_on_the_results": {"notes": ["The free electrons' plasma energy is 3.80 eV (4.4 along a, 3.2 along b and 3.7 along c). The plasmon is given for light polarised along a, where the crystal conducts best. That polarisation's ε₁ first rises through zero at 2.34 eV, but with an ε₂ of 19 that is too damped to count as a plasmon. The lowest zero that is sharp, or has little loss, is the plasmon at 13.71 eV.", "For light polarised along a, the ε₂ of the transitions between bands is already over 1 at 0.3 eV, the lowest energy that is looked at, so no onset is given. A clear window, in which it stays under 1 just above the plasmon, is looked for only where the plasmon lies under 5 eV.", "At 633 nm, by axis, ε is −5.7 + 22i along a, 8.8 + 23i along b and −5.3 + 41i along c. Depending on the polarisation, it reflects 61% along a, 51% along b and 67% along c, a contrast of 15 points by the unrounded values.", "The absorption of a small sphere of it in water has no strong, clear peak between 0.5 and 5 eV, but rises to 73 μm² per μm³ by 5 eV. The sphere's plasmon needs ε₁ near −3.5 and a small ε₂.", "From 0.54 eV to 2.68 eV, ε₁ is negative for one polarisation and positive for another. But to count as hyperbolic it has to be larger in size than ε₂ in both, and no such range is 0.05 eV wide. Within that stretch it comes nearest at 0.80 eV, where ε is −23 + 58i along a, 6.0 + 23i along b and 18 + 41i along c."]}, "run_times": {"this_property": ["r²SCAN single point with independent-particle optics (6 atoms, 400 k-points, 100-point k-mesh for the optics, 89 bands, k·p interpolation between the k-points): 67 s on 4 vCPUs (AMD EPYC)."]}}